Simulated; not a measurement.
{"formula": "V15Au", "space_group": "Pmmm", "property": "magnetic moments under pressure", "method": {"name": "r²SCAN, from cells of slightly less and more volume with the shape and atoms relaxed, at 0 K", "program": "dft", "known_error": "In our tests of r²SCAN on three strongly magnetic metals, the net moment's fall with pressure was within 12% of the measured one in two of them, but three times too small in YFe₂, and in 29 crystals whose d ln m/d ln V was 1 or more, another meta-GGA found no magnetic order in half, and typically differed by a factor of two in the rest."}, "notes": ["The values leave out spin–orbit coupling."], "caution": "The crystal's structure or ground state is in some doubt; see the notes after the results.", "structure": {"cell": {"a": 4.783, "b": 4.76, "c": 9.58}, "sites": [["V", "1a", 0, 0, 0], ["V", "2k", 0.2504, 0.5, 0], ["V", "2l", 0.2579, 0.5, 0.5], ["V", "2s", 0.5, 0, 0.1275], ["V", "2s", 0.5, 0, 0.3746], ["V", "2t", 0.5, 0.5, 0.2518], ["V", "4u", 0, 0.2526, 0.2449], ["Au", "1c", 0, 0, 0.5]], "relaxed_in": "r²SCAN", "starting_structure": "a guess, made by putting other elements into another crystal's structure, and relaxing or resizing it with learned potentials"}, "values": {"log_moment_slope_with_log_volume": null, "hydrostatic_bulk_modulus_GPa": 194}, "ground_state": {"method": "r²SCAN", "program": "dft", "energy_above_hull_meV_per_atom": 14, "magnetic_order": "ferrimagnetic", "kind_of_order_is_decided_in_this_method": false}, "notes_on_the_results": {"notes": ["With 2% less and more volume (steps of 0.02 in ln V), and the shape and atoms relaxed, in the same magnetic order, the pressure changes by +4.10 and −3.65 GPa, which is a bulk modulus of 194 GPa. Each 1% of volume changes a by 0.32%, b by 0.34% and c by 0.33%.", "The moments are lost when squeezed, so no slope is given. From the squeezed cell to the stretched one, the integral of the spin density's size is 0.000, 0.085 and 0.174 μB per atom.", "The remaining notes are on the crystal's structure and ground state.", "The magnetic order is undecided, since the lowest states are too close to rank with confidence. DFT often gives a metal weak moments that the real one lacks, so this one's may not be real."]}, "run_times": {"this_property": ["r²SCAN relaxation in a fixed cell, 10 runs (16 atoms, 448 k-points, spin-polarised): from 2.2 min (3 steps) to 4.4 min (4 steps) on 16 vCPUs (Intel Xeon), summing to 33 min."]}}